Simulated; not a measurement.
{"title": "Selective deposition: a molecule's loss from a full layer of AcOH [acetic acid] on a disordered RuO₂ layer on Ru(0001), with 3.8 OH per nm² (a model of ruthenium's native oxide), by heat", "notation": "A star marks what is bound to the surface. Where an atom or a bond is called the face's, it may be the layer's.", "scope": "Only a few sorts of loss were searched, and “the by-product” is whatever leaves the layer. The molecule's going back as it came isn't among them. What a scission leaves on the metal wasn't followed further. No other isomer of what leaves was searched.", "series": [{"series": "Selective deposition: a molecule's loss from a layer of AcOH [acetic acid] on each surface, by heat", "what_changes": "the surface"}, {"series": "Selective deposition: a molecule's loss from a layer of each inhibitor on a disordered RuO₂ layer on Ru(0001), with 3.8 OH per nm² (a model of ruthenium's native oxide), by heat", "what_changes": "the inhibitor"}], "method": {"slab": "The slab has 3 atomic layers of the metal, of which the lowest is held at the bulk's places, under 16 formula units of RuO₂ that a learned potential cooled from 1400 K. r²SCAN+rVV10 chose the places of three split water molecules, and then relaxed shaken forms and the potential's annealed ones, until 60 further shakes gained under 0.02 eV. It carries a layer of C₂H₃O₂ from AcOH, held by O–Ru bonds, in place of some of the face's OH (AcOH + OH* → C₂H₃O₂* + H₂O), with 6 in the cell, or 3.8 per nm². Learned potentials proposed that packing, and it's full by our own criterion. For each sort of loss up to three molecules were tried, from the half that the potential finds better held (or the nearest pairs, for a disulfide), and the easiest is given. A weaker one may go sooner, and the last ones later. For this record DFT relaxed all but the 25 held atoms of the slab's 162 (Ru₉₁C₁₂H₁₈O₄₁), in a periodic cell of 13.49 by 13.49 Å at 120° (1.57 nm²) that is 27.5 Å high.", "dft": "Plane-wave PAW DFT, with a cutoff of 540 eV (around which the plane waves fade out), the single k-point (0.25, 0.25), Gaussian smearing of 0.2 eV and a dipole correction. Each gas is one molecule in a box, at the same cutoff. Structures were converged on r²SCAN+rVV10's own forces, to 0.03 eV/Å unless a doubt says otherwise, by our optimiser, in which a learned potential only chooses the next point. Each energy is then a single point with a search for lower electronic states, magnetic ones included. The values in optB88-vdW, rev-vdW-DF2 and RPBE are such single points on r²SCAN+rVV10's structures, and not those methods' own minima or saddles. RPBE has no dispersion term, so can put a state that dispersion binds, as it does a large adsorbed molecule, far too high.", "search_for_reactions": "The sorts of reaction were chosen by rule, from the molecule's groups and the face's sites. Each was searched with the potential PET-MAD (PET-MAD-S 1.6, learned from r²SCAN without spin), with D3(BJ) added, from many conformers at a few sites of each kind, by climbing from half-made bonds and by driving them. DFT followed the likeliest paths of the likeliest sorts, going by their tops and by how firmly their products are held. A product is its own path's, and a lower one may lie at another site. A saddle has a negative curvature in DFT, and was followed down on both sides. No barrier was searched for between the layer and a path's own start. A lower path, or another reaction altogether, may exist.", "warnings": "The optimiser's points go through the program's interface for dynamics, which can warn of a trajectory's energy whenever the search jumps to an unrelated structure. A real change of electronic state at a given structure shows against its single point, and is then listed as a doubt.", "states": "All of these are r²SCAN+rVV10's, unless a key names another method. An atom's number is its place in the cell, and a bonded neighbour is any atom within about 1.3 times the sum of the covalent radii, which at a saddle can be a mere contact. Energies count from the surface before the step, with any arriving gas far away. An imaginary wavenumber is from DFT's curvature along a direction that the optimiser's model gave, so its size is a lower limit. Atoms' moments are Hirshfeld's. Where a molecule has no bound empty level, its LUMO is a state of its box. The dipole is the whole cell's, and is positive where its positive end is on top. Lists of vibrations hold the other atoms still, and so can give a smaller imaginary one. Positions are those of the molecule and the atoms that hold it, with the vacuum along +z."}, "known_errors": ["This method's transition states missed our check against measurements: r²SCAN+rVV10 put 18 of 19, mostly of small molecules on silicon and metals, lower against the gas than experiments do, and was off by 0.38 eV on average (76% of their mean size, or 3.7 decades in a rate at 250 °C), and rev-vdW-DF2 by 0.30 eV (59%). A second check judged r²SCAN+rVV10's mean errors by pass marks that we fixed beforehand. Its measurements are mostly of small molecules, and its desorptions mostly of weakly bound ones, near 200 K. The 55 free-energy barriers to desorption from metals were 22% off, mostly too high, which passes, but is no better than guessing one value for all (rev-vdW-DF2 was 30% off, mostly too low, and misses). Without Au and Ag r²SCAN+rVV10's error is 32%, which would miss. The 31 on bare oxides and graphite were 18% off, which passes (rev-vdW-DF2 was 29% off, and misses). The 20 prefactors of desorption were 1.5 decades off, mostly too high, which only just passes, but is no better than guessing one value for all. The 16 free-energy barriers to a first reaction on metals were 26% off, mostly too low, which misses (rev-vdW-DF2 was 26% off, mostly too low, and misses). The 14 free-energy barriers to a layer's decomposition on metals were 51% off, mostly too high, which misses, and is no better than guessing one value for all (rev-vdW-DF2 was 50% off, and misses). The worst was four times too high, in a perfect layer that left its fragments no free site, and 3 more layers gave no value. The 10 chances that a precursor reacts at a collision were 4.2 decades off, too high in 8, which misses, and is no better than guessing one value for all (rev-vdW-DF2 was 4.0 decades off, too high in 8, and misses). About half of those references are our estimates from the dose that saturates a face, whereas the calculation is for its best site. The 12 chances that H₂ or CH₄ reacts at a collision with a metal were 1.6 decades off, too high in 12, which passes (rev-vdW-DF2 was 1.0 decades off, too high in 10, and passes). The 43 full layers' densities were 27% off, which misses. On metals the outcome was right for 42 of 43 molecules that react on heating, and 18 of 27 that leave whole, which misses. Another 5 of its slowest cases hadn't ended. No rate was checked for a precursor of Mo, Ru or Hf, on a native oxide, or for any precursor on a layer.", "Outside the rates, energies are electronic ones, extrapolated to no smearing, with no zero-point, thermal or entropy terms and no spin–orbit coupling. They hold for this slab and coverage, and the slab's size wasn't varied for this case.", "The layer is one small, perfect patch, and its neighbours' rearranging adds noise to every energy. A molecule beside a gap, a step or an earlier loss may go much sooner. One that has made further bonds to the face or to its neighbours, which this layer leaves out, may go much later.", "These are calculated steps on ideal slabs, and no forecast of whether or where a film grows, even where the methods agree. A rule that we built on such steps called 22 of 50 published cases of selective deposition rightly (44%), where always saying “no selectivity” gets 25."], "doubts": ["An acid's layer on a metal may also decompose by C–H scission, which wasn't searched, and so may go far sooner than this.", "Some of these results are doubtful; see the notes after them."], "reactions": [{"sort": "C–C scission", "equation": "C₂H₃O₂* → CH₃* + CO₂", "reacting_bonds": {"where_the_path's_search_began": "with the C brought to a Ru atom bonded to six O and one Ru, for the third molecule that was tried", "bonds_to_break": ["C150–C149"], "pairs_that_the_search_drew_together": ["C149–Ru89"], "bonds_free_to_break_or_stay": ["O152–Ru89", "O152–Ru119"]}, "outcome": "One saddle was found on the path.", "doubts": ["Some of these results are doubtful; see the notes after them."], "values": [{"quantity": "energy of the highest saddle, from the surface before it", "eV": {"r²SCAN+rVV10": 2.25, "optB88-vdW": 1.91, "rev-vdW-DF2": 1.94, "RPBE": 1.31}, "agreement": "The slab's 3 methods with dispersion agree on the sign, and span 0.34 eV, or 15% of r²SCAN+rVV10's value. RPBE, without dispersion, has the same sign as r²SCAN+rVV10."}, {"quantity": "reaction energy with all the products on the surface, from the surface before it", "eV": {"r²SCAN+rVV10": 1.39, "optB88-vdW": 1.11, "rev-vdW-DF2": 1.19, "RPBE": 0.59}, "agreement": "The slab's 3 methods with dispersion agree on the sign, and span 0.28 eV, or 20% of r²SCAN+rVV10's value. RPBE, without dispersion, has the same sign as r²SCAN+rVV10."}, {"quantity": "reaction energy with the by-product in the gas, from the surface before it", "eV": {"r²SCAN+rVV10": 2.1, "optB88-vdW": 1.76, "rev-vdW-DF2": 1.71, "RPBE": 0.42}, "agreement": "The slab's 3 methods with dispersion agree on the sign, and span 0.39 eV, or 19% of r²SCAN+rVV10's value. RPBE, without dispersion, has the same sign as r²SCAN+rVV10."}, {"quantity": "desorption energy of the by-product, which includes the surface's relaxation afterwards, with no barrier searched for", "eV": {"r²SCAN+rVV10": 0.71, "optB88-vdW": 0.65, "rev-vdW-DF2": 0.52, "RPBE": -0.18}, "agreement": "The slab's 3 methods with dispersion agree on the sign, and span 0.19 eV, or 27% of r²SCAN+rVV10's value. RPBE, without dispersion, has the opposite sign to r²SCAN+rVV10."}], "notes": ["In optB88-vdW the atoms' moments differ much from r²SCAN+rVV10's in the surface before the step, the saddle, the path's end and the surface after the step.", "In rev-vdW-DF2 the atoms' moments differ much from r²SCAN+rVV10's in the surface before the step, the saddle, the path's end and the surface after the step.", "In RPBE the atoms' moments differ much from r²SCAN+rVV10's in the surface before the step, the saddle, the path's end and the surface after the step."], "states": [{"state": "the path's start", "is": "a minimum", "energy_eV": 1.03, "lengths_Å": {"C150–C149": 1.52, "C149–Ru89": 2.84, "O152–Ru89": 1.99, "O152–Ru119": 3.73}, "other_bonds_since_the_reactants": "O86–Ru119 formed, and Ru89–O115 parted"}, {"state": "the saddle", "is": "a saddle", "energy_eV": 2.25, "lengths_Å": {"C150–C149": 2.15, "C149–Ru89": 2.27, "O152–Ru89": 2.09, "O152–Ru119": 3.59}, "imaginary_wavenumber_per_cm": 444, "bonded_neighbours_Å": {"Ru89": "O106 1.86, O109 1.89, O111 2.02, O152 2.09, O131 2.10, C149 2.27", "Ru119": "O105 1.95, O91 2.01, O106 2.09, O115 2.11, O86 2.20, Ru67 2.55, Ru62 2.82, Ru61 3.00", "C149": "H155 1.08, H154 1.09, H153 1.10, Ru89 2.27", "C150": "O151 1.17, O152 1.22", "O152": "C150 1.22, Ru89 2.09"}, "bader_charges_e": {"Ru89": 1.69, "Ru119": 1.3, "C149": -0.3, "C150": 2.13, "O152": -1.15}, "moments_muB": {"cell": -1.1, "Ru89": -0.29, "Ru119": -0.61, "C149": 0.01, "C150": 0.0, "O152": -0.01}, "work_function_eV": 4.51, "dipole_e_Å": 0.64, "other_bonds_since_the_reactants": "O86–Ru119 formed, and Ru89–O115 parted"}, {"state": "the path's end", "is": "a minimum", "energy_eV": 1.39, "lengths_Å": {"C150–C149": 3.51, "C149–Ru89": 2.1, "O152–Ru89": 2.27, "O152–Ru119": 3.4}, "bonded_neighbours_Å": {"Ru89": "O106 1.83, O109 1.91, O111 2.00, O131 2.15, O152 2.27, C149 2.10", "Ru119": "O105 1.96, O91 2.04, O115 2.08, O106 2.17, O86 2.18, Ru67 2.57, Ru62 2.79, Ru61 2.99", "C149": "H155 1.09, H153 1.09, H154 1.09, Ru89 2.10", "C150": "O151 1.15, O152 1.17", "O152": "C150 1.17, Ru89 2.27"}, "bader_charges_e": {"Ru89": 1.61, "Ru119": 1.25, "C149": -0.18, "C150": 2.37, "O152": -1.19}, "moments_muB": {"cell": -0.81, "Ru89": -0.18, "Ru119": -0.56, "C149": 0.01, "C150": 0.0, "O152": 0.0}, "work_function_eV": 4.34, "dipole_e_Å": 0.8, "other_bonds_since_the_reactants": "O86–Ru119 formed, and Ru89–O115 parted"}, {"state": "the surface after the step", "is": "a minimum", "lengths_Å": {"C149–Ru89": 2.09}, "bonded_neighbours_Å": {"Ru89": "O106 1.82, O109 1.92, O111 1.97, O131 2.12, C149 2.09", "Ru119": "O105 1.95, O91 2.04, O115 2.08, O86 2.19, O106 2.22, Ru67 2.57, Ru62 2.79, Ru61 3.00", "C149": "H155 1.09, H154 1.09, H153 1.09, Ru89 2.09"}, "bader_charges_e": {"Ru89": 1.57, "Ru119": 1.23, "C149": -0.17}, "moments_muB": {"cell": -0.86, "Ru89": -0.25, "Ru119": -0.56, "C149": 0.01}, "work_function_eV": 4.4, "cell's_moment_by_method_muB": {"r²SCAN+rVV10": 0.9, "rev-vdW-DF2": 0.0, "optB88-vdW": 0.0, "RPBE": 0.2}, "dipole_e_Å": 0.75, "other_bonds_since_the_reactants": "O86–Ru119 formed, and Ru89–O115 parted"}, {"state": "the leaving gas", "is": "a molecule of CO₂", "bonded_neighbours_Å": {"C150": "O151 1.16, O152 1.16", "O152": "C150 1.16"}, "bader_charges_e": {"C150": 2.34, "O152": -1.17}, "homo_lumo_gap_eV": {"r²SCAN+rVV10": 9.0}}], "vibrations_at_its_top": {"method": "r²SCAN+rVV10, harmonic, with imaginary wavenumbers written as negative", "moving_atoms": "C2H3O2", "zero_point_energy_less_the_reactants_eV": -0.08, "wavenumbers_per_cm": [3192, 3106, 2977, 2075, 1437, 1421, 1249, 1160, 794, 768, 607, 537, 389, 359, 336, 219, 202, 165, 73, 49, -432]}, "positions_Å": {"the saddle": "Ru89 9.39 3.06 14.97; O106 8.23 3.86 13.75; O109 10.22 1.48 14.33; O111 11.04 3.73 14.02; Ru119 7.12 2.75 12.38; O131 10.27 2.53 16.80; C149 8.77 4.71 16.40; C150 7.28 3.16 16.44; O151 6.40 3.64 17.05; O152 7.72 2.18 15.87; H153 9.72 5.13 16.04; H154 8.88 4.52 17.47; H155 7.98 5.42 16.17", "the surface after the step": "Ru89 9.41 2.98 14.83; O106 8.22 3.94 13.85; O109 10.23 1.34 14.27; O111 11.00 3.61 13.85; Ru119 7.05 2.76 12.38; O131 9.99 2.09 16.67; C149 9.61 4.57 16.17; H153 10.68 4.73 16.33; H154 9.10 4.32 17.10; H155 9.17 5.46 15.71"}, "notes_on_the_results": {"doubts": ["The path's start lies 1.03 eV above the surface before the step. No path up to it was converged, so a higher saddle may lie there.", "The program warned of the electronic state or energy of the path's start (changed order).", "The single point of the saddle has a force of 0.33 eV/Å, where the run that made its structure had 0.03.", "The program warned of the electronic state or energy of the saddle (lower energy magnetic state)."]}}, {"sort": "C–O scission", "equation": "C₂H₃O₂* → C₂H₃O* + O*", "reacting_bonds": {"where_the_path's_search_began": "with the C brought to a Ru atom bonded to five O, for the third molecule that was tried", "bonds_to_break": ["C150–O152"], "pairs_that_the_search_drew_together": ["C150–Ru119"]}, "outcome": "One saddle was found on the path. Another proposed path has a saddle 0.18 eV lower in r²SCAN+rVV10, but was passed over, as its product was poorer or its other stages higher or not found.", "doubts": ["Some of these results are doubtful; see the notes after them."], "values": [{"quantity": "energy of the highest saddle, from the surface before it", "eV": {"r²SCAN+rVV10": 2.12, "optB88-vdW": 2.0, "rev-vdW-DF2": 1.95, "RPBE": 2.25}, "agreement": "The slab's 3 methods with dispersion agree on the sign, and span 0.17 eV, or 8% of r²SCAN+rVV10's value. RPBE, without dispersion, has the same sign as r²SCAN+rVV10."}, {"quantity": "reaction energy with all the products on the surface, from the surface before it", "eV": {"r²SCAN+rVV10": 1.71, "optB88-vdW": 1.54, "rev-vdW-DF2": 1.51, "RPBE": 1.83}, "agreement": "The slab's 3 methods with dispersion agree on the sign, and span 0.20 eV, or 12% of r²SCAN+rVV10's value. RPBE, without dispersion, has the same sign as r²SCAN+rVV10."}], "notes": ["In optB88-vdW the atoms' moments differ much from r²SCAN+rVV10's in the surface before the step, the saddle and the path's end.", "In rev-vdW-DF2 the atoms' moments differ much from r²SCAN+rVV10's in the surface before the step, the saddle and the path's end.", "In RPBE the atoms' moments differ much from r²SCAN+rVV10's in the surface before the step, the saddle and the path's end."], "states": [{"state": "the saddle", "is": "a saddle", "energy_eV": 2.12, "lengths_Å": {"C150–O152": 1.92, "C150–Ru119": 2.2}, "imaginary_wavenumber_per_cm": 276, "bonded_neighbours_Å": {"Ru119": "O105 1.89, O152 1.92, O91 2.04, O106 2.05, C150 2.20", "C150": "O151 1.18, C149 1.50, Ru119 2.20", "O152": "Ru119 1.92, Ru89 1.98"}, "bader_charges_e": {"Ru119": 1.36, "C150": 1.14, "O152": -0.78}, "moments_muB": {"cell": -1.82, "Ru119": -0.71, "C150": 0.01, "O152": -0.05}, "work_function_eV": 4.27, "dipole_e_Å": 0.86, "other_bonds_since_the_reactants": "Ru72–O115 formed, and Ru67–Ru119 and O115–Ru119 parted"}, {"state": "the path's end", "is": "a minimum", "energy_eV": 1.71, "lengths_Å": {"C150–O152": 2.59, "C150–Ru119": 2.12}, "bonded_neighbours_Å": {"Ru119": "O152 1.82, O105 1.90, O106 2.09, O91 2.12, C150 2.12", "C150": "O151 1.18, C149 1.51, Ru119 2.12", "O152": "Ru119 1.82, Ru89 1.88"}, "bader_charges_e": {"Ru119": 1.37, "C150": 1.0, "O152": -0.74}, "moments_muB": {"cell": -0.53, "Ru119": -0.25, "C150": 0.0, "O152": -0.12}, "work_function_eV": 4.34, "dipole_e_Å": 0.8, "other_bonds_since_the_reactants": "Ru72–O115 formed, and Ru67–Ru119 and O115–Ru119 parted"}], "notes_on_the_results": {"doubts": ["The program warned of the electronic state or energy of the path's end (lower energy magnetic state)."]}}], "rates": {"about": "Rates are by transition-state theory, from each named method's energies on r²SCAN+rVV10's structures, with a value for each temperature. The spread is the range of the methods' logarithms. rev-vdW-DF2 and optB88-vdW are close kin, so their agreement shows little. Gases are ideal, with their translation, rigid rotation, symmetry number and spin. Calculated vibrations are r²SCAN+rVV10's harmonic ones, of the whole molecule and of the surface's light atoms that it engages. A small imaginary one counts as real, and any under 50 cm⁻¹ is raised to that. Estimated vibrations come from a rule of ours, which turns a gas's rigid motions into soft vibrations and is fitted to calculated ones, so their prefactors are only typical ones. On 919 calculated states, most of them outside that fit, it misses the free energy's thermal part by 12% on average (about 13-fold in a rate at 280 °C), and by far more with bulky ligands, so it's shifted to match a like calculated state where there is one. Every site is taken to cover 0.2 nm², to match the calculated one, to ignore its neighbours and to trap each molecule that strikes it while it's empty. Desorption follows from that by detailed balance. “At once” marks a constant over kT/h, about 10¹³ s⁻¹, where this theory fails and no spread is given. A reaction's rate is how fast an unreacted site is converted for good, if that were its only reaction. A product can fall back until its by-product leaves, or until a further step uses it up, which is assumed to take a second. Only the time that a site spends unreacted is counted, so a rate can exceed that step's. A layer's group that leaves as a molecule counts as lost only once it's in the gas. Tunnelling, other conformers and a weakly bound molecule's free gliding are left out, so the spread isn't the whole error. These are single steps on an ideal face, and not rates of growth.", "celsius": [150, 250, 350, 450], "reactions": [{"equation": "C₂H₃O₂* → CH₃* + CO₂", "vibrations": "calculated", "over_its_transition_state": {"log10_prefactor_per_second_at_250_C": 13.6, "arrhenius_activation_energy_eV_at_250_C": {"r²SCAN+rVV10": 2.22, "rev-vdW-DF2": 1.91, "optB88-vdW": 1.88}, "log10_rate_constant_per_second": {"r²SCAN+rVV10": [-12.8, -7.7, -4.3, -1.8], "rev-vdW-DF2": [-9.1, -4.7, -1.8, 0.3], "optB88-vdW": [-8.7, -4.5, -1.6, 0.6], "spread": [4.1, 3.2, 2.7, 2.4]}}, "log10_reverse_rate_constant_per_second": {"r²SCAN+rVV10": [2.1, 4.0, 5.3, 6.2], "rev-vdW-DF2": [3.4, 5.0, 6.1, 7.0], "optB88-vdW": [2.7, 4.5, 5.7, 6.6], "spread": [1.3, 1.0, 0.8, 0.8]}, "desorption_of_its_by_product": {"log10_prefactor_per_second_at_250_C": 15.3, "arrhenius_activation_energy_eV_at_250_C": {"r²SCAN+rVV10": 0.62, "rev-vdW-DF2": 0.44, "optB88-vdW": 0.57}, "log10_rate_constant_per_second": {"r²SCAN+rVV10": [7.8, 9.3, 10.2, 10.9], "rev-vdW-DF2": [10.1, 11.1, 11.7, 12.2], "optB88-vdW": [8.5, 9.8, 10.7, 11.3], "spread": [2.3, 1.8, 1.5, 1.3]}}, "log10_rate_per_site_per_second_if_it_were_the_only_reaction": {"r²SCAN+rVV10": [-12.8, -7.7, -4.3, -1.8], "rev-vdW-DF2": [-9.1, -4.7, -1.8, 0.3], "optB88-vdW": [-8.7, -4.5, -1.6, 0.6], "spread": [4.1, 3.2, 2.7, 2.4]}}, {"equation": "C₂H₃O₂* → C₂H₃O* + O*", "note": "By r²SCAN+rVV10 at 150 °C its product mostly falls back, so its rate rests on the assumed further step, and would be higher if that is quicker, as when its parts move apart on the metal or one of them desorbs.", "vibrations": "estimated", "over_its_transition_state": {"log10_prefactor_per_second_at_250_C": 13.6, "log10_rate_constant_per_second": {"r²SCAN+rVV10": [-11.2, -6.4, -3.2, -0.9], "rev-vdW-DF2": [-9.2, -4.8, -1.9, 0.3], "optB88-vdW": [-9.7, -5.2, -2.2, 0.0], "spread": [2.0, 1.6, 1.3, 1.2]}}, "log10_rate_per_site_per_second_if_it_were_the_only_reaction": {"r²SCAN+rVV10": [-19.2, -15.5, -13.0, -11.2], "rev-vdW-DF2": [-16.9, -13.6, -11.4, -9.8], "optB88-vdW": [-17.2, -13.8, -11.6, -10.0], "spread": [2.3, 1.9, 1.6, 1.4]}}]}, "notes_on_the_results": {"doubts": ["This is one patch of 1.6 nm², whose sites differ from each other and from other patches', and it has many forms of much the same energy. Its thickness and oxygen content were set, and not calculated. In r²SCAN+rVV10 some of its Ru have weak moments, which weren't checked against a measurement.", "The layer is crowded, in that its weakest molecule gains 0.8 eV less than a lone one in r²SCAN+rVV10. Any one molecule's loss can relieve that, so a fast loss may only thin the layer.", "In C₂H₃O₂* → C₂H₃O* + O* nothing was followed to the gas. Its products lie where the path ended, which may be far above their lowest places. So the molecule may decompose nearly as fast as it crosses that top."]}, "run_times": ["r²SCAN+rVV10 relaxation, with the learned potential PET-MAD choosing the steps (162 atoms): 1,440 s on 16 vCPUs (AMD EPYC).", "r²SCAN+rVV10 single point, with a search for lower electronic states, 8 runs (159 to 162 atoms): 1,275 to 7,891 s each on 16 vCPUs (AMD EPYC, Intel Xeon).", "search for the step's paths with the learned potential PET-MAD and D3(BJ), 2 runs (162 atoms): 3,143 to 3,518 s each on 32 vCPUs (AMD EPYC, Intel Xeon).", "a run of the DFT code that needed more memory, 5 runs (159 to 162 atoms): 1,207 to 3,185 s each on 16 vCPUs (AMD EPYC, Intel Xeon).", "r²SCAN+rVV10 search for saddles and their ends in the DFT code, with the learned potential PET-MAD choosing the steps, 2 runs (162 atoms): 4,825 to 51,145 s each on 32 vCPUs (Intel Xeon).", "rev-vdW-DF2 single point, with a search for lower electronic states (162 atoms): 2,607 s on 16 vCPUs (Intel Xeon).", "optB88-vdW single point, with a search for lower electronic states (162 atoms): 754 s on 16 vCPUs (AMD EPYC).", "RPBE single point, with a search for lower electronic states (162 atoms): 1,030 s on 16 vCPUs (Intel Xeon).", "rev-vdW-DF2 single points on 2 structures in the DFT code, with a search for lower electronic states (162 atoms): 2,364 s on 16 vCPUs (Intel Xeon).", "optB88-vdW single points on 2 structures in the DFT code, with a search for lower electronic states (162 atoms): 1,499 s on 16 vCPUs (AMD EPYC).", "RPBE single points on 2 structures in the DFT code, with a search for lower electronic states (162 atoms): 3,286 s on 16 vCPUs (Intel Xeon).", "r²SCAN+rVV10 relaxation, with the learned potential PET-MAD choosing the steps (159 atoms): 596 s on 32 vCPUs (AMD EPYC).", "r²SCAN+rVV10 relaxation of a molecule in the DFT code, with the learned potential PET-MAD choosing the steps (3 atoms): 63 s on 8 vCPUs (Intel Xeon).", "r²SCAN+rVV10 single point of a molecule in the DFT code, with a search for lower electronic states (3 atoms): 75 s on 8 vCPUs (Intel Xeon).", "rev-vdW-DF2 single point of a molecule in the DFT code, with a search for lower electronic states (3 atoms): 48 s on 8 vCPUs (Intel Xeon).", "optB88-vdW single point of a molecule in the DFT code, with a search for lower electronic states (3 atoms): 53 s on 8 vCPUs (Intel Xeon).", "RPBE single point of a molecule in the DFT code, with a search for lower electronic states (3 atoms): 8 s on 8 vCPUs (AMD EPYC).", "rev-vdW-DF2 single points on 3 structures in the DFT code, with a search for lower electronic states (162 atoms): 5,032 s on 16 vCPUs (Intel Xeon).", "optB88-vdW single points on 3 structures in the DFT code, with a search for lower electronic states (162 atoms): 4,957 s on 16 vCPUs (Intel Xeon).", "RPBE single points on 3 structures in the DFT code, with a search for lower electronic states (162 atoms): 8,174 s on 16 vCPUs (Intel Xeon).", "r²SCAN+rVV10 force constants by finite differences in the DFT code, 2 runs (162 atoms): 2,097 to 5,333 s each on 32 vCPUs (AMD EPYC, Intel Xeon).", "r²SCAN+rVV10 force constants by finite differences in the DFT code, 2 runs (159 to 162 atoms): 2,779 to 7,493 s each on 16 vCPUs (AMD EPYC, Intel Xeon).", "r²SCAN+rVV10 force constants by finite differences in the DFT code (3 atoms): 193 s on 8 vCPUs (Intel Xeon)."]}